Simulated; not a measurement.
{"formula": "LiTlNpS3", "space_group": "Cmcm", "property": "relaxed structure and formation energy", "method": {"name": "r²SCAN", "program": "dft", "known_error": "On compounds of Pa to Cm in our tests, with or without rVV10, it missed over 50 measured formation enthalpies by 0.07 to 0.08 eV per atom and 147 volumes by 2.2% on average."}, "notes": ["A learned potential took the relaxation's first steps, and DFT finished it. No distortion of lower symmetry was looked for, except any that an order of spins or orbitals brings, so the crystal may be unstable against one.", "The values leave out spin–orbit coupling.", "The hull is built from a list of measured and predicted phases of these elements, in the same method. Most of those were relaxed by a learned potential and then loosely by DFT, which in a few left the potential's cell as it was.", "In our tests the cohesive energies of Th to Cm missed by up to 1 eV per atom.", "Without spin–orbit coupling, which lowers free atoms of Tl, Pb, Bi and Po, the cohesive energy is too high.", "A label such as S1 counts that element's sites, in the structure's order.", "The formation energy is relative to bcc Li, hcp Tl, α-Np and orthorhombic S₈.", "Our list of phases has no other structure of this formula, so none was compared.", "A partly filled 5f shell has several states in r²SCAN, and a calculation can end in one that is up to 0.1 eV per atom above the lowest, with another gap and another ranking of the magnetic orders.", "The moments on neptunium are the spins alone, without the orbital moment, which opposes the spin and is usually as large or larger. The real moments on neptunium, and their order, may be quite different, or they may vanish.", "Neptunium has no stable isotope, so this crystal is radioactive.", "r²SCAN can choose the wrong magnetic order, or give one to a crystal that really has none."], "caution": "Some of these results are doubtful; see the notes after them.", "values": {"formation_energy_eV_per_atom": -1.459, "energy_above_hull_meV_per_atom": null, "cohesive_energy_eV_per_atom": 4.27, "band_gap_eV": 0.75, "gap_is_direct": true, "least_direct_gap_eV": 0.75, "density_g_per_cm3": 6.14, "volume_Å3_per_atom": 24.54, "magnetic_order": "antiferromagnetic", "kind_of_order_is_decided_in_this_method": false, "net_moment_μB_per_formula_unit": 0.0, "formation_energy_with_spin_orbit_eV_per_atom": null, "band_gap_with_spin_orbit_eV": null, "dimensions_of_bonding": 3, "is_polar": false, "nearest_neighbours_Å": {"Li–S": 2.39, "Np–S": 2.7, "Tl–S": 3.17}, "neighbours": {"Li": "4 S (2 at 2.39 and 2 at 2.44 Å) [LiS₄ tetrahedron, angles 104 to 129°]", "Tl": "8 S (2 at 3.17, 2 at 3.45 and 4 at 3.58 Å)", "Np": "6 S (4 at 2.70 and 2 at 2.74 Å) [NpS₆ octahedron, angles 82 to 98°]", "S1": "2 Li at 2.44 Å (113° apart), 2 Np at 2.74 Å and 2 Tl at 3.17 Å", "S2": "1 Li at 2.39 Å, 2 Np at 2.70 Å and 3 Tl (1 at 3.45 and 2 at 3.58 Å)"}, "shortest_distances_of_other_pairs_Å": {"Li–Np": 3.41, "Li–Tl": 3.67}, "lowest_mixture_of_other_formulas": null, "energy_above_that_mixture_meV_per_atom": null}, "structure": {"cell": {"a": 4.066, "b": 13.669, "c": 10.596}, "sites": [["Li", "4c", 0, 0.451, 0.25], ["Tl", "4c", 0, 0.7278, 0.25], ["Np", "4a", 0, 0, 0], ["S", "4c", 0, 0.05, 0.25], ["S", "8f", 0, 0.3754, 0.047]], "relaxed_in": "r²SCAN", "before_relaxation": {"source": "a calculated one from the Open Quantum Materials Database", "space_group": "Cmcm", "cell": {"a": 4.056, "b": 13.607, "c": 10.493}, "sites": [["Li", "4c", 0, 0.4588, 0.25], ["Tl", "4c", 0, 0.7354, 0.25], ["Np", "4a", 0, 0, 0], ["S", "4c", 0, 0.0536, 0.25], ["S", "8f", 0, 0.3765, 0.0487]]}}, "notes_on_the_results": {"notes": ["Through its 4 S, Li shares edges with 3 Tl and 4 Np, and corners with 2 Li (Li–S–Li 113°) and 4 Tl. Through its 8 S, Tl shares faces with 2 Tl, edges with 3 Li, 4 Tl and 6 Np, and corners with 4 Li and 4 Np. Through its 6 S, Np shares edges with 4 Li, 6 Tl and 2 Np, and corners with 4 Tl and 2 Np (Np–S–Np 151°).", "The magnetic order is undecided, since the lowest states are too close to rank with confidence.", "Its gap is called direct or indirect in the zone of the magnetic cell, which is twice as large as the crystal's primitive cell and folds its bands. r²SCAN puts the filled 5f levels of neptunium too high and the empty ones too low, so the real gap may be much wider than r²SCAN's."]}, "run_times": {"relaxation_and_ground_state": ["The learned potential PET-OMat, first guess at the structure, which DFT may not use (12 atoms): 8 s on 4 vCPUs (AMD EPYC).", "r²SCAN single point, 4 runs (12 atoms): from 31 s (80 k-points, light settings) to 4.2 min (48 k-points, spin-polarised) on 4 vCPUs (Intel Xeon), summing to 10 min.", "r²SCAN single point, 13 runs (spin-polarised): from 51 s (12 atoms, 192 k-points) to 5.9 min (24 atoms, 80 k-points) on 16 vCPUs, summing to 35 min.", "r²SCAN relaxation, 5 runs (spin-polarised): from 76 s (12 atoms, 144 k-points, 2 steps) to 13 min (24 atoms, 80 k-points, 4 steps) on 16 vCPUs (Intel Xeon), summing to 23 min.", "r²SCAN relaxation, 2 runs (24 atoms, spin-polarised): 12 min (40 k-points, 2 steps) and 16 min (80 k-points, 5 steps) on 4 vCPUs (Intel Xeon).", "r²SCAN single point with band energies, 3 runs (24 atoms, spin-polarised): from 1.8 min (20 k-points, bands at 11 k-points) to 6.4 min (80 k-points, bands at 65 k-points) on 16 vCPUs (Intel Xeon), summing to 12 min.", "r²SCAN+SOC single point with band energies, 2 runs (24 atoms, 20 k-points): 5.7 min (bands at 11 k-points) and 52 min (with a search for the band edges over many further k-points) on 16 vCPUs.", "Together these used 37 vCPU-hours."]}}